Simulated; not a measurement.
{"formula": "TiFe2P2", "space_group": "P-3m1", "property": "electric field gradients and quadrupole couplings", "method": {"name": "r²SCAN", "program": "dft", "known_error": "In our tests on 74 crystals, none a known magnet or with a U, 83 quadrupole couplings lay typically 10% from the measured ones, but small ones can be far off, and in four salts with nearly degenerate d orbitals Fe's Mössbauer splittings were mostly 1.6 to 3 times too large."}, "notes": ["The gradients are for atoms at rest. Vzz is the tensor's principal value of largest size. A coupling is the size of eQVzz/h, for the isotope's tabulated quadrupole moment Q (Stone, IAEA, INDC(NDS)-0833, 2021).", "The gradients are those of the magnetic state, whose order, uneven filling of the orbitals or slight distortion can give a site a gradient or an asymmetry that the structure's symmetry forbids. Where it makes a site's atoms differ, the largest is given. An NQR line leaves out the hyperfine field of that order, which would split it.", "The remaining notes are on the crystal's structure and ground state.", "r²SCAN puts the magnetic metals Cr, Fe and Co too low in energy beside many of their compounds, so one that has been made can seem unstable, most of all where that element is among its competing phases.", "r²SCAN can give a metal moments that are too large, or that the real one lacks, and can choose the wrong order."], "caution": "Some of these results are doubtful; see the notes after them.", "structure": {"cell": {"a": 3.704, "c": 5.725}, "sites": [["Ti", "1a", 0, 0, 0], ["Fe", "2d", "1/3", "2/3", 0.3478], ["P", "2d", "1/3", "2/3", 0.7448]], "relaxed_in": "r²SCAN", "starting_structure": "a guess, made by putting other elements into a known structure and scaling its cell"}, "values": {"sites": {"Ti": {"Vzz_1e21_V_per_m2": 0.39, "asymmetry": 0.32, "Vzz_axis": "at 20° to its shortest bond (to P)", "isotope": "49Ti", "quadrupole_coupling_size_MHz": 2.33, "highest_NQR_line_MHz": 0.494}, "Fe": {"Vzz_1e21_V_per_m2": -0.52, "asymmetry": 0.61}, "P": {"Vzz_1e21_V_per_m2": 2.14, "asymmetry": 0.04}}}, "ground_state": {"method": "r²SCAN", "program": "dft", "energy_above_hull_meV_per_atom": 139, "magnetic_order": "antiferromagnetic"}, "notes_on_the_results": {"notes": ["At Fe and P, a coarser mesh of k-points may change the gradient by up to a quarter, or by 0.04 × 10²¹ V/m² where it is small.", "The remaining notes are on the crystal's structure and ground state.", "In its magnetic order, a distortion strains the crystal by up to 0.3%, which is averaged out in the structure that is given."]}, "run_times": {"this_property": ["r²SCAN single point with electric field gradients, 2 runs (10 atoms, spin-polarised): 93 s (1,344 k-points) and 3.1 min (2,772 k-points) on 16 vCPUs (AMD EPYC)."]}}